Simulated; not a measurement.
{"material": "amorphous Si₄₅La₃₂Y₁₂Al₁₁ oxide", "family": "silicate, aluminate and oxynitride glasses", "design": {"Al": 11, "Mg": 0, "Sr": 0, "La": 32, "Y": 12, "Sc": 0, "Ta": 0, "Ti": 0, "nitrogen": 0}, "nominal_atomic_percent": {"Si": 16.51, "La": 11.74, "Y": 4.4, "Al": 4.04, "O": 63.3}, "method": "A learned potential (a NEP fitted to r²SCAN) cooled 16 melts of about 400 atoms from 3674 K at 7 K/ps in LAMMPS. Anions were kept from pairing in the melts, and any percentage of N in the name is of the anions. The densities and neighbours are the potential's, at 300 K, over the 16 that stayed amorphous. The mean coordination counts the anions around a cation, which lie within 2.4 Å of Al, 3.2 Å of La, 2.1 Å of Si and 3 Å of Y. The neighbours are counted in the same way. The rest are means over small cells, which the potential quenched faster. r²SCAN in the DFT code relaxed the atoms without spin, in a cell whose volume the potential had set, and HSE06 was run on the result. A gap lies between a cell's highest filled and lowest empty levels at Γ, so tail and defect states count. The formation energy is from the elements' crystals and O₂ and N₂ molecules, with no correction. The quench is many orders of magnitude faster than any real melt's, and the glass has no hydrogen or pores, so a deposited film may be denser or lighter. This composition may crystallise or unmix when it is really melted.", "check_against_measurements": {"summary": "This method's density was compared with 56 measurements on bulk silicate, aluminate and oxynitride glasses, of which 23 were new after the potential's last refit. It was 4% low on average and 11% low at worst, in the only glass with Ta, and a change between two glasses was off by 3.7% (root mean square). Only one glass had Ti, and every one with nitrogen also had Mg, Sr, Sc, Y or La. The number density is the same quantity over the known mean mass, so it has the same errors. No deposited film was compared, and nor was any gap, formation energy or coordination number.", "properties": {"density": {"bar": "met", "least_change_taken_as_resolved": "8%"}, "number density": {"bar": "met", "least_change_taken_as_resolved": "8%"}}}, "density_g_per_cm3": {"mean": 4.172, "standard_error": 0.015}, "atoms_per_nm3": {"mean": 69.628, "standard_error": 0.233}, "mean_coordination": {"mean": 5.362, "standard_error": 0.015}, "formation_energy_ev_per_atom": {"mean": -3.341, "standard_error": 0.008}, "r2scan_gap_ev": {"mean": 4.508, "standard_error": 0.081}, "hse06_gap_ev": {"mean": 5.703, "standard_error": 0.048}, "each_glass_density_g_per_cm3": [4.194, 4.065, 4.166, 4.231, 4.165, 4.124, 4.092, 4.133, 4.157, 4.141, 4.233, 4.188, 4.264, 4.101, 4.237, 4.256], "neighbours": {"Al": {"O": {"number": 4.124, "distance_angstrom": 1.78}}, "La": {"O": {"number": 7.264, "distance_angstrom": 2.575}}, "Si": {"O": {"number": 4.004, "distance_angstrom": 1.635}}, "Y": {"O": {"number": 6.52, "distance_angstrom": 2.357}}}, "small_cells": {"asked": 6, "relaxed": 6, "with_hse06": 6, "whose_relaxation_ended_early": 0, "with_crystalline_order": 0}, "run_times": ["a learned potential's quench at 7 K/ps in LAMMPS, 4 melts to a run, 4 runs (398 to 403 atoms): 2,871 to 3,897 s each on 4 vCPUs (AMD EPYC).", "a learned potential's quench of 6 small cells in LAMMPS (79 atoms): 183 s on 4 vCPUs (AMD EPYC).", "r²SCAN relaxation, 6 runs (79 atoms): 51 to 98 s each on 16 vCPUs (Intel Xeon).", "r²SCAN single point, 6 runs (79 atoms): 8 to 21 s each on 16 vCPUs (Intel Xeon).", "HSE06 single point, 6 runs (79 atoms): 19 to 41 s each on 16 vCPUs (Intel Xeon)."]}